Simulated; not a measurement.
{"material": "amorphous SiO₂/largely crystalline HfO₂ with an oxide layer of Pr, at 3.6×10¹⁴ cations/cm²", "family": "thinner and thicker dipole layers between amorphous silica and largely crystalline hafnia", "design": {"dopant": "Pr", "codopant": null, "share": 50, "cations": 4}, "added_cations_1e14_per_cm2": {"Pr": 3.63}, "method": "Learned potentials made this structure. NEP89 quenched the two films, and PET-MAD relaxed them, and then, with every mass set to 25 u, melted the middle of the stack at 5000 K, held it at 3200 K for 4.5 ps, cooled it to 1400 K in 9 ps and then to 100 K, and relaxed it. r²SCAN in our DFT code at 500 eV (PAW, Γ point, dipole correction) then relaxed it for up to 12 steps, towards 0.12 eV/Å. Atoms tagged 0 stayed where the potentials put them, and those tagged 2 moved as one body. The undoped stacks' and crystalline oxides' values were calculated beforehand in our DFT code, with the same PAW files. A threshold shift is the vacuum step of a blank, which is the same stack with a layer of HfO₂, less this stack's. The learned potential is poor for open 4f shells, so it melted La in place of Pr, and only the DFT relaxation tells the two apart. There Pr is trivalent, with its 4f electrons held in the core, so their levels are left out of the gap. The blank's layer has as many cations as this one. What HSE06 adds to the blank is taken from a blank with eight. No cell was tested for whether bonds still join the silica to the hafnia.", "check_against_measurements": "At this dose the method failed its check. With La, Al and Y, mean shifts from the blank were 0.165 V off, where predicting no shift gives 0.166, though the three came out in the measured order. From the stack with no layer, which wasn't the check's zero, they were 0.05 V off. The measured values were interpolated or scaled from other doses, and the other elements and quantities are unchecked at this one. No measured shift was compared for Pr.", "limits": "There is no silicon channel, gate metal or fixed charge, and the layer was put at the interface by hand. The potentials have no explicit long-range electrostatics. PET-MAD's energies favour large dipoles more than r²SCAN's do, so it probably exaggerates differences between layers. The slab's free faces can set its gap. The melt's height is fixed by an assumed volume for each oxide, which the added thickness mostly repeats.", "note": "This is one small glass. Its step scatters from glass to glass by 0.6 to 1.2 V, depending on the layer, so only the mean of many is a prediction. A state's shares are as our DFT code divides it among the atoms, and another division would give other shares.", "caution": "Some of these results are doubtful; see the notes after them.", "zero_of_the_shifts": "The blank only adds HfO₂ to HfO₂, which should shift nothing, yet its vacuum step lies 0.21 ± 0.05 V from that of the stack with no layer, for an unknown cause. So the zero of these shifts is unsure by about that much, and those from the blank were mostly more negative than the measured ones.", "threshold_shift_of_all_cells_V": {"mean": -0.309, "standard_error": 0.072, "cells": 127, "mean_from_the_stack_with_no_layer": -0.095}, "r2SCAN": {"vacuum_step_hafnia_less_silica_eV": 0.059, "slab_gap_eV": 4.025, "highest_filled_state_shares": {"O": 0.95, "Si": 0.0, "Hf": 0.05, "Pr": 0.0}, "lowest_empty_state_shares": {"O": 0.67, "Si": 0.29, "Hf": 0.01, "Pr": 0.03}, "threshold_shift_V": -1.331, "largest_force_left_eV_per_angstrom": 0.059, "dopants": {"Pr": {"effective_coordination_number": 5.32, "oxygen_bond_angstrom": 2.423, "share_of_its_oxygens_on_Si": 0.57, "share_of_its_oxygens_on_Hf": 0.48}}, "Si_O_Si_bridges": 45, "oxygens_on_one_Si": 6, "O_O_bonds": 0}, "structure_from_the_learned_potentials": {"cell_angstrom": [10.5, 10.5, 28.0], "elements": "O Si O O O Si Si Si Si O O Si O O O O Si O O O O O O Si O Si O O O O O Si O O O O Si O O Si O O Si O Si Si O O O Si Si Si Si O Si Si O Si O O O Si Si O O O O O O O O O O Hf O O O Hf Hf Hf O O O Hf O O O O Hf Hf Hf Hf O Hf Hf O O O O O Hf Hf O O O Hf Hf Hf O O O O O O O Hf O O O O O O O Hf O O Hf Hf Hf O O Hf O O O O Hf O O O O O O Hf O Pr Pr O O O O Pr Pr O", "tags": "1001110111111100000110001101011101111010101110000101000111010000011100012222111221212111111121221122212122212222111211122112121221112211221122121111111111", "positions_angstrom": [[2.721, 9.219, 11.861], [4.524, 10.298, 5.82], [1.972, 4.996, 6.366], [3.359, 0.111, 9.686], [2.219, 5.033, 10.968], [3.429, 2.23, 11.63], [3.104, 3.962, 6.937], [9.757, 7.473, 12.076], [3.262, 9.528, 13.399], [1.085, 9.238, 9.851], [8.617, 6.397, 12.56], [1.745, 7.084, 14.115], [2.087, 1.225, 11.324], [7.295, 4.777, 10.838], [4.598, 0.019, 7.458], [3.506, 0.895, 5.157], [0.924, 6.164, 6.832], [7.426, 4.479, 6.214], [9.435, 8.549, 8.53], [0.388, 4.24, 12.959], [8.97, 8.892, 12.006], [1.912, 10.171, 6.762], [0.801, 6.593, 8.401], [9.848, 1.529, 6.165], [0.492, 7.437, 13.121], [7.124, 5.829, 12.081], [3.828, 8.836, 5.596], [2.467, 0.229, 14.015], [4.62, 3.964, 6.27], [2.777, 3.203, 12.769], [4.486, 6.053, 10.148], [0.222, 7.882, 9.289], [3.237, 8.404, 8.115], [4.738, 1.481, 12.188], [6.378, 5.404, 13.41], [2.491, 5.706, 13.55], [2.173, 10.162, 10.691], [7.57, 10.186, 7.414], [6.955, 10.485, 11.867], [2.565, 8.672, 6.64], [9.504, 0.944, 12.185], [9.697, 3.078, 6.571], [5.813, 0.508, 12.919], [4.913, 9.666, 13.307], [5.665, 7.191, 10.011], [2.15, 1.126, 6.04], [9.974, 0.565, 7.478], [9.91, 5.659, 6.448], [6.497, 2.114, 6.801], [3.51, 4.745, 9.985], [7.138, 0.727, 6.23], [8.557, 10.438, 11.45], [8.919, 4.444, 6.919], [8.658, 4.427, 8.538], [4.135, 9.626, 8.743], [7.274, 5.003, 9.22], [5.235, 8.7, 9.571], [1.877, 4.574, 12.514], [6.092, 4.233, 8.416], [8.72, 9.74, 15.212], [2.488, 2.455, 6.936], [8.942, 10.105, 8.296], [6.124, 3.7, 6.872], [1.508, 7.546, 6.158], [8.492, 1.073, 5.385], [6.85, 6.587, 9.04], [8.638, 0.079, 9.822], [10.267, 7.082, 10.613], [3.309, 4.565, 8.402], [6.03, 0.002, 5.284], [0.724, 1.404, 5.308], [3.966, 3.239, 10.474], [3.534, 2.746, 21.025], [5.284, 3.862, 21.306], [0.037, 5.273, 20.824], [5.277, 5.233, 22.775], [5.675, 7.473, 15.546], [7.009, 0.196, 18.628], [6.926, 5.368, 18.641], [7.037, 1.28, 22.416], [7.035, 0.023, 20.834], [8.939, 0.917, 17.695], [1.783, 10.483, 22.788], [5.183, 2.77, 17.624], [7.031, 7.997, 21.017], [5.332, 9.358, 19.148], [3.595, 1.613, 17.146], [0.244, 9.312, 17.053], [1.801, 7.946, 17.405], [3.469, 0.191, 18.648], [0.11, 5.337, 18.751], [1.894, 2.914, 17.222], [3.522, 5.273, 20.824], [8.068, 1.071, 15.689], [8.788, 3.861, 21.309], [8.781, 5.236, 22.776], [1.782, 9.318, 19.17], [5.215, 6.584, 18.974], [8.789, 10.484, 22.786], [5.284, 10.484, 22.789], [5.282, 9.114, 21.316], [3.538, 5.466, 18.693], [3.531, 0.022, 20.832], [7.369, 7.101, 17.85], [0.036, 2.746, 21.027], [3.528, 6.524, 22.41], [1.785, 3.864, 21.313], [10.481, 10.499, 18.648], [0.036, 0.024, 20.828], [0.03, 7.998, 21.02], [5.288, 2.426, 22.835], [1.777, 7.677, 22.839], [8.736, 4.503, 19.132], [3.625, 6.741, 17.023], [5.258, 1.326, 19.06], [3.536, 1.277, 22.416], [6.279, 4.49, 16.887], [10.15, 6.977, 17.788], [3.578, 4.139, 17.075], [1.787, 2.426, 22.843], [5.282, 7.674, 22.838], [2.991, 8.106, 14.138], [8.64, 7.043, 15.374], [7.029, 6.527, 22.405], [0.218, 4.211, 17.14], [7.027, 5.272, 20.82], [5.326, 8.031, 17.52], [8.782, 9.114, 21.312], [0.036, 1.275, 22.416], [1.506, 1.31, 18.453], [3.519, 9.222, 17.272], [8.83, 8.276, 16.924], [7.038, 2.747, 21.022], [8.778, 7.676, 22.836], [8.734, 9.372, 19.17], [1.859, 4.059, 19.149], [1.78, 9.114, 21.313], [3.53, 7.997, 21.026], [5.24, 4.049, 19.216], [1.868, 6.595, 18.884], [1.781, 5.234, 22.786], [8.786, 2.427, 22.842], [1.233, 6.865, 15.606], [0.03, 6.528, 22.409], [6.373, 7.206, 11.5], [9.821, 4.779, 15.131], [7.199, 8.321, 14.111], [1.431, 2.89, 15.357], [9.129, 2.524, 14.95], [6.899, 9.46, 17.045], [6.691, 1.655, 17.035], [0.648, 1.662, 13.664], [4.76, 5.484, 15.211], [6.565, 0.949, 14.252]]}, "structure_after_r2SCAN": {"cell_angstrom": [10.5, 10.5, 28.0], "elements": "O Si O O O Si Si Si Si O O Si O O O O Si O O O O O O Si O Si O O O O O Si O O O O Si O O Si O O Si O Si Si O O O Si Si Si Si O Si Si O Si O O O Si Si O O O O O O O O O O Hf O O O Hf Hf Hf O O O Hf O O O O Hf Hf Hf Hf O Hf Hf O O O O O Hf Hf O O O Hf Hf Hf O O O O O O O Hf O O O O O O O Hf O O Hf Hf Hf O O Hf O O O O Hf O O O O O O Hf O Pr Pr O O O O Pr Pr O", "tags": "1001110111111100000110001101011101111010101110000101000111010000011100012222111221212111111121221122212122212222111211122112121221112211221122121111111111", "positions_angstrom": [[2.639, 9.302, 11.885], [4.524, 10.298, 5.82], [1.972, 4.996, 6.366], [3.331, 0.092, 9.68], [2.165, 5.124, 10.901], [3.306, 2.28, 11.572], [3.104, 3.962, 6.937], [9.623, 7.461, 12.03], [3.091, 9.657, 13.441], [1.058, 9.223, 9.847], [8.52, 6.361, 12.539], [1.579, 7.144, 14.072], [1.971, 1.288, 11.216], [7.237, 4.745, 10.828], [4.598, 0.019, 7.458], [3.506, 0.895, 5.157], [0.924, 6.164, 6.832], [7.426, 4.479, 6.214], [9.435, 8.549, 8.53], [0.284, 4.364, 12.828], [8.797, 8.848, 11.925], [1.912, 10.171, 6.762], [0.801, 6.593, 8.401], [9.848, 1.529, 6.165], [0.367, 7.519, 13.047], [7.032, 5.785, 12.073], [3.828, 8.836, 5.596], [2.306, 0.415, 13.951], [4.62, 3.964, 6.27], [2.647, 3.274, 12.695], [4.464, 6.091, 10.104], [0.202, 7.868, 9.3], [3.237, 8.404, 8.115], [4.588, 1.477, 12.084], [6.222, 5.387, 13.364], [2.412, 5.829, 13.458], [2.115, 10.196, 10.673], [7.57, 10.186, 7.414], [6.827, 10.459, 11.913], [2.565, 8.672, 6.64], [9.393, 0.895, 12.175], [9.697, 3.078, 6.571], [5.662, 0.581, 12.905], [4.756, 9.763, 13.388], [5.664, 7.201, 9.987], [2.15, 1.126, 6.04], [9.974, 0.565, 7.478], [9.91, 5.659, 6.448], [6.497, 2.114, 6.801], [3.476, 4.798, 9.972], [7.138, 0.727, 6.23], [8.425, 10.41, 11.442], [8.919, 4.444, 6.919], [8.658, 4.427, 8.538], [4.135, 9.626, 8.743], [7.27, 4.999, 9.221], [5.251, 8.713, 9.548], [1.79, 4.68, 12.44], [6.092, 4.233, 8.416], [8.33, 9.756, 15.108], [2.488, 2.455, 6.936], [8.942, 10.105, 8.296], [6.124, 3.7, 6.872], [1.508, 7.546, 6.158], [8.492, 1.073, 5.385], [6.86, 6.585, 9.036], [8.551, 0.07, 9.809], [10.179, 7.052, 10.582], [3.309, 4.565, 8.402], [6.03, 0.002, 5.284], [0.724, 1.404, 5.308], [3.909, 3.297, 10.463], [3.201, 2.801, 20.92], [4.951, 3.918, 21.202], [-0.296, 5.328, 20.72], [4.944, 5.289, 22.671], [5.402, 7.502, 15.438], [6.7, 0.228, 18.52], [6.61, 5.409, 18.558], [6.704, 1.335, 22.311], [6.701, 0.078, 20.729], [8.669, 0.941, 17.559], [1.45, 10.539, 22.683], [4.888, 2.781, 17.529], [6.698, 8.052, 20.912], [4.991, 9.411, 19.037], [3.289, 1.647, 17.047], [-0.07, 9.318, 16.935], [1.495, 7.967, 17.318], [3.156, 0.221, 18.539], [-0.216, 5.364, 18.658], [1.6, 2.984, 17.13], [3.189, 5.329, 20.72], [7.852, 1.142, 15.596], [8.454, 3.917, 21.205], [8.447, 5.291, 22.672], [1.459, 9.349, 19.056], [4.907, 6.635, 18.876], [8.456, 10.539, 22.681], [4.951, 10.54, 22.685], [4.948, 9.17, 21.212], [3.237, 5.508, 18.595], [3.198, 0.077, 20.728], [7.064, 7.121, 17.739], [-0.297, 2.802, 20.922], [3.194, 6.58, 22.305], [1.451, 3.919, 21.208], [10.176, 10.517, 18.543], [-0.298, 0.079, 20.724], [-0.303, 8.053, 20.915], [4.955, 2.482, 22.731], [1.443, 7.732, 22.735], [8.408, 4.546, 19.046], [3.33, 6.774, 16.917], [4.946, 1.37, 18.959], [3.202, 1.332, 22.311], [5.995, 4.519, 16.793], [9.846, 6.983, 17.662], [3.301, 4.178, 16.973], [1.454, 2.481, 22.738], [4.949, 7.729, 22.733], [2.715, 8.274, 14.212], [8.4, 7.036, 15.277], [6.696, 6.582, 22.301], [-0.155, 4.165, 17.106], [6.694, 5.328, 20.716], [5.023, 8.07, 17.411], [8.449, 9.17, 21.208], [-0.297, 1.33, 22.312], [1.178, 1.338, 18.296], [3.195, 9.259, 17.164], [8.512, 8.293, 16.814], [6.705, 2.803, 20.918], [8.444, 7.732, 22.732], [8.411, 9.424, 19.062], [1.557, 4.098, 19.026], [1.447, 9.17, 21.208], [3.196, 8.052, 20.921], [4.926, 4.093, 19.107], [1.554, 6.625, 18.781], [1.448, 5.29, 22.682], [8.452, 2.482, 22.738], [0.971, 6.79, 15.499], [-0.303, 6.584, 22.305], [6.327, 7.195, 11.488], [9.684, 4.842, 15.056], [6.953, 8.256, 13.97], [1.222, 3.178, 15.236], [9.019, 2.515, 14.832], [6.579, 9.486, 16.974], [6.428, 1.704, 16.938], [0.511, 1.856, 13.528], [4.552, 5.466, 15.18], [6.341, 1.245, 14.166]]}, "notes_on_the_results": {"known_limit": "Where our DFT code holds a lanthanide's 4f shell in the core, it uses pslibrary's PAW files with an added f projector. That projector was set by agreement with VASP, so a repeat in VASP isn't wholly independent. "}, "run_times": ["melt and quench of 2 cells with the learned potential PET-MAD, 64 runs (154 atoms): 2,975 to 7,373 s each on 4 vCPUs (AMD EPYC, Intel Xeon).", "r²SCAN relaxation in our DFT code, 128 runs (154 atoms): 126 to 710 s each on 16 vCPUs (AMD EPYC, Intel Xeon).", "HSE06 single point in our DFT code, 4 runs (154 atoms): 412 to 942 s each on 16 vCPUs (AMD EPYC, Intel Xeon)."]}